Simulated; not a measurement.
{"formula": "C8H24La2O20P4", "space_group": "P-1", "property": "electric field gradients and quadrupole couplings", "method": {"name": "r²SCAN+rVV10", "program": "dft", "known_error": "In our tests on 74 crystals, 83 quadrupole couplings of various elements lay typically 10% from the measured ones, and within 25% four times in five, though small ones can be far off."}, "notes": ["The gradients are for atoms at rest. Vzz is the tensor's principal value of largest size. A coupling is the size of eQVzz/h, for the isotope's tabulated quadrupole moment Q (Stone, IAEA, INDC(NDS)-0833, 2021). A site's number counts its element's sites in the structure's order.", "Our tests had no ²H. Where water or a CH₃, NH₃ or NH₄ group turns, a measured coupling is an average, and can be far smaller.", "The remaining notes are on the crystal's structure and ground state.", "The gap in r²SCAN+rVV10 is typically 20 to 30% too narrow, by our tests."], "caution": "Some of these results are doubtful; see the notes after them.", "structure": {"cell": {"a": 6.216, "b": 9.733, "c": 10.36, "alpha": 98.67, "beta": 103.69, "gamma": 108.49}, "sites": [["La", "2i", 0.2371, 0.0268, 0.339], ["H", "2i", 0.0905, 0.6762, 0.7957], ["H", "2i", 0.1078, 0.3627, 0.343], ["H", "2i", 0.2155, 0.2271, 0.1024], ["H", "2i", 0.092, 0.5179, 0.6603], ["H", "2i", 0.0902, 0.3351, 0.8599], ["H", "2i", 0.1604, 0.4918, 0.0863], ["H", "2i", 0.2708, 0.9152, 0.8729], ["H", "2i", 0.2548, 0.7746, 0.5237], ["H", "2i", 0.3188, 0.8512, 1.0043], ["H", "2i", 0.4178, 0.1626, 0.1171], ["H", "2i", 0.3477, 0.6655, 0.5978], ["H", "2i", 0.4087, 0.6355, 0.2983], ["C", "2i", 0.2708, 0.4065, 0.9205], ["C", "2i", 0.3096, 0.4957, 0.0482], ["C", "2i", 0.4311, 0.3169, 0.7321], ["C", "2i", 0.4616, 0.41, 0.8701], ["P", "2i", 0.1826, 0.3139, 0.5961], ["P", "2i", 0.4073, 0.1255, 0.733], ["O", "2i", 0.0356, 0.4095, 0.2761], ["O", "2i", 0.0475, 0.7793, 0.3819], ["O", "2i", 0.1903, 0.0487, 0.7763], ["O", "2i", 0.2075, 0.2598, 0.4572], ["O", "2i", 0.1993, 0.4793, 0.6102], ["O", "2i", 0.2669, 0.1527, 0.1375], ["O", "2i", 0.3051, 0.8328, 0.9055], ["O", "2i", 0.3617, 0.8747, 0.1735], ["O", "2i", 0.3672, 0.7699, 0.6058], ["O", "2i", 0.388, 0.0534, 0.5861]], "relaxed_in": "r²SCAN+rVV10", "starting_structure": "a measured one from the Crystallography Open Database"}, "values": {"sites": {"La": {"Vzz_1e21_V_per_m2": -7.01, "asymmetry": 0.4, "Vzz_axis": "at 41° to its shortest bond (to O)", "isotope": "139La", "quadrupole_coupling_size_MHz": 34.9, "highest_NQR_line_MHz": 7.36}, "H1": {"Vzz_1e21_V_per_m2": 2.92, "asymmetry": 0.12, "isotope": "2H", "quadrupole_coupling_size_MHz": 0.202, "highest_NQR_line_MHz": 0.158}, "H2": {"Vzz_1e21_V_per_m2": 3.34, "asymmetry": 0.1, "isotope": "2H", "quadrupole_coupling_size_MHz": 0.231, "highest_NQR_line_MHz": 0.179}, "H3": {"Vzz_1e21_V_per_m2": 4.35, "asymmetry": 0.11, "isotope": "2H", "quadrupole_coupling_size_MHz": 0.301, "highest_NQR_line_MHz": 0.234}, "H4": {"Vzz_1e21_V_per_m2": 1.38, "asymmetry": 0.14, "isotope": "2H", "quadrupole_coupling_size_MHz": 0.095, "highest_NQR_line_MHz": 0.075}, "H5": {"Vzz_1e21_V_per_m2": 2.8, "asymmetry": 0.06, "isotope": "2H", "quadrupole_coupling_size_MHz": 0.193, "highest_NQR_line_MHz": 0.148}, "H6": {"Vzz_1e21_V_per_m2": 2.83, "asymmetry": 0.07, "isotope": "2H", "quadrupole_coupling_size_MHz": 0.196, "highest_NQR_line_MHz": 0.15}, "H7": {"Vzz_1e21_V_per_m2": 3.53, "asymmetry": 0.09, "isotope": "2H", "quadrupole_coupling_size_MHz": 0.244, "highest_NQR_line_MHz": 0.188}, "H8": {"Vzz_1e21_V_per_m2": 3.3, "asymmetry": 0.13, "isotope": "2H", "quadrupole_coupling_size_MHz": 0.228, "highest_NQR_line_MHz": 0.178}, "H9": {"Vzz_1e21_V_per_m2": 3.03, "asymmetry": 0.11, "isotope": "2H", "quadrupole_coupling_size_MHz": 0.209, "highest_NQR_line_MHz": 0.163}, "H10": {"Vzz_1e21_V_per_m2": 3.14, "asymmetry": 0.17, "isotope": "2H", "quadrupole_coupling_size_MHz": 0.217, "highest_NQR_line_MHz": 0.172}, "H11": {"Vzz_1e21_V_per_m2": 3.74, "asymmetry": 0.1, "isotope": "2H", "quadrupole_coupling_size_MHz": 0.258, "highest_NQR_line_MHz": 0.201}, "H12": {"Vzz_1e21_V_per_m2": 2.61, "asymmetry": 0.04, "isotope": "2H", "quadrupole_coupling_size_MHz": 0.181, "highest_NQR_line_MHz": 0.137}, "C1": {"Vzz_1e21_V_per_m2": 2.9, "asymmetry": 0.08}, "C2": {"Vzz_1e21_V_per_m2": 2.92, "asymmetry": 0.11}, "C3": {"Vzz_1e21_V_per_m2": 0.56, "asymmetry": 0.63}, "C4": {"Vzz_1e21_V_per_m2": 2.37, "asymmetry": 0.82}, "P1": {"Vzz_1e21_V_per_m2": 2.83, "asymmetry": 0.28}, "P2": {"Vzz_1e21_V_per_m2": 1.13, "asymmetry": 0.09}, "O1": {"Vzz_1e21_V_per_m2": -11.7, "asymmetry": 0.82, "isotope": "17O", "quadrupole_coupling_size_MHz": 7.24, "highest_NQR_line_MHz": 1.97}, "O2": {"Vzz_1e21_V_per_m2": 7.76, "asymmetry": 0.2, "isotope": "17O", "quadrupole_coupling_size_MHz": 4.8, "highest_NQR_line_MHz": 1.43}, "O3": {"Vzz_1e21_V_per_m2": 7.59, "asymmetry": 0.15, "isotope": "17O", "quadrupole_coupling_size_MHz": 4.7, "highest_NQR_line_MHz": 1.4}, "O4": {"Vzz_1e21_V_per_m2": 8.02, "asymmetry": 0.24, "isotope": "17O", "quadrupole_coupling_size_MHz": 4.96, "highest_NQR_line_MHz": 1.47}, "O5": {"Vzz_1e21_V_per_m2": 10.4, "asymmetry": 0.69, "isotope": "17O", "quadrupole_coupling_size_MHz": 6.45, "highest_NQR_line_MHz": 1.79}, "O6": {"Vzz_1e21_V_per_m2": -15.0, "asymmetry": 0.76, "isotope": "17O", "quadrupole_coupling_size_MHz": 9.27, "highest_NQR_line_MHz": 2.55}, "O7": {"Vzz_1e21_V_per_m2": -11.7, "asymmetry": 0.92, "isotope": "17O", "quadrupole_coupling_size_MHz": 7.21, "highest_NQR_line_MHz": 1.93}, "O8": {"Vzz_1e21_V_per_m2": 7.35, "asymmetry": 0.25, "isotope": "17O", "quadrupole_coupling_size_MHz": 4.55, "highest_NQR_line_MHz": 1.35}, "O9": {"Vzz_1e21_V_per_m2": -13.1, "asymmetry": 0.82, "isotope": "17O", "quadrupole_coupling_size_MHz": 8.09, "highest_NQR_line_MHz": 2.21}, "O10": {"Vzz_1e21_V_per_m2": 7.6, "asymmetry": 0.36, "isotope": "17O", "quadrupole_coupling_size_MHz": 4.71, "highest_NQR_line_MHz": 1.38}}}, "ground_state": {"method": "r²SCAN+rVV10", "program": "dft", "energy_above_hull_meV_per_atom": 81, "magnetic_order": "none"}, "notes_on_the_results": {"notes": ["Where the asymmetry is near 1, Vzz's sign and axis say little."]}, "run_times": {"this_property": ["r²SCAN+rVV10 single point with electric field gradients (58 atoms, 72 k-points): 28 s on 16 vCPUs (AMD EPYC)."]}}